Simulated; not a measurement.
{"property": "binding of a point defect to a dislocation", "host": "GaSb", "host_structure": "zinc-blende", "dislocation": "90° Shockley partial", "burgers_vector": "1/6⟨112⟩, 2.50 Å long", "line": "⟨110⟩", "glide_plane": "{111}", "core": "Sb core", "form": "glide set, with the double-period reconstruction", "defect": "Sn in place of Ga", "series": ["Substitutes for Ga, and its vacancy, at the 90° Shockley partial (Sb core; double period) in GaSb, by defect", "Sn in place of Ga at the dislocations of GaSb, by dislocation"], "definition": "The defect's energy in the perfect crystal less that at its best place found at the core, each over the same cell without it, so that a positive value means attraction. The defect is defined by the atoms added and removed, and may take any shape. The main value has the Fermi level at the middle of each method's own gap, and on each side the charge that HSE06 makes stable there, among those found. The cores' own bands keep their filling.", "cell": "A periodic cell of 576 atoms, 17.3 Å long along the line, has two straight dislocations of opposite sign, joined by a ribbon of intrinsic stacking fault. Each lies 21 Å from the nearest other, and the cell was strained to cancel its mean stress, except along the line. The two cores are chemically unlike, and can carry opposite charges, which shifts each one's electrostatic potential. One dislocation takes the defect.", "method": "Plane-wave PAW DFT in our DFT code, at 0 K, with no vibrations or spin–orbit coupling. Every run has a cutoff of 330 eV (the middle of its fade, and below the program's default for many elements), with our DFT code's larger frozen core for Sb, and Gaussian smearing of 0.01 eV. r²SCAN relaxed the structures, at its own lattice. The values in HSE06 and a dielectric-dependent r²SCAN hybrid (6.4% exact exchange, which is 1/ε∞ in r²SCAN) are single points on those. Each supercell's energy follows our DFT code's search for lower electronic states, magnetic ones included. The reference is a perfect supercell of 576 atoms with the same length along the line. Forces are under 0.02 eV/Å, at the k-point (¼, ¼, ¼). Charged cells have Kumagai and Oba's correction, with r²SCAN's static permittivity (a mean of 16.8), and the two cells are aligned by the potential at the atoms farthest from the cores. A charge counts only where our own test finds its carriers bound to the defect, and not spread through the cell or along a core. A carrier that only a hybrid's own relaxation would trap is missed.", "search": "At the core the learned potential PET-MAD made 65 relaxations, from unlike sites and from random leaps. At each charge of the main search another learned potential relaxed 45 starts. DFT relaxed 54 structures: the lowest of those and some sites picked for their strain or bonding, and at other charges its own lowest and some with a bond opened, and some for their likeness to the crystal's best, and some in or beside the form in which the clean core traps a pair of carriers, and some from forms that were found for like defects or in other cells. The perfect crystal was searched likewise, with 6 in DFT.", "known_errors": "This kind of calculation missed its small check against measurements. In Si, r²SCAN binds neutral O 44% and neutral B 90% more strongly than measured, and neutral Au 53% more weakly, though measurements average over sites. A weaker check of sites, mostly against images of nitride alloys, passed with 9 of 10: in eight cases in GaN, AlN and diamond (four from one experiment) r²SCAN puts the solute on the observed side of the core, as its size alone would, and in GaN it picks the dislocation that gathers more Al, but not the one that gathers more Mg. Binding energies in other hosts, and the charge levels, are unchecked. In 15 repeats, a cell with 1.8 times the atoms changed r²SCAN's binding by 0.025 eV (3%) on average, and by up to 0.08 eV (20%) for a charged dopant in GaAs. In 5, a longer line changed it by 0.016 eV (1%) on average. In 29 random cases, two searches from different seeds, one twice as wide and neither with exchanges of atoms, gave main values within 0.05 eV in 25. For a vacancy and an interstitial in SiC they differed by 0.6 and 0.7 eV (19 and 66%). In 6 cases the energy at some charge differed by over 0.1 eV, so the other charges and the levels are less sure. On 67 bindings in 14 semiconductors, r²SCAN in VASP differed by 0.024 eV (2%) on average, and at most by 0.18 eV (43%), for Cu in InP. That leaves out five in which VASP ended in another spin state, and those in which it gave no value. In 58 tests of r²SCAN, PBEsol and RPBE on small cells, these settings gave forces within 0.5% of those at 600 eV with the default cores.", "doubts": ["A charged defect's binding here includes the electrostatic potential of a charged line, which depends on the distance to the other core, and in a real crystal on its screening.", "Some of these results are doubtful; see the notes after them."], "by_charge": {"+1": {"r²SCAN at the core": "4 Sb at 2.83–2.93 Å, 0.0 μB", "r²SCAN in the perfect crystal": "4 Sb at 2.81 Å, 0.0 μB", "binding_eV": {"r²SCAN": -0.06, "HSE06": -0.1}}, "0": {"r²SCAN at the core": "4 Sb at 2.80–2.88 Å, 1.0 μB, and metastable, as freeing carriers to a band gains 0.22 eV", "r²SCAN in the perfect crystal": "leaves electrons in a band"}, "−1": {"r²SCAN at the core": "4 Sb at 2.80–2.87 Å, 0.0 μB", "r²SCAN in the perfect crystal": "3 Sb + 3 Ga at 2.83–3.28 Å, 0.0 μB, and metastable, as freeing carriers to a band gains 1.23 eV"}, "−2": {"r²SCAN at the core": "4 Sb at 2.79–2.87 Å, 1.0 μB, and metastable, as freeing carriers to a band gains 0.19 eV", "r²SCAN in the perfect crystal": "not calculated"}, "−3": {"r²SCAN at the core": "4 Sb at 2.81–2.86 Å, 0.0 μB", "r²SCAN in the perfect crystal": "not calculated"}}, "charge_levels": {"about": "Transitions between the charges that count, in eV above the perfect crystal's valence edge, so with no shallow, hydrogen-like ones. HSE06 has only the charges that r²SCAN makes stable, or nearly so, in or near its gap, at the core or in the crystal. The core's are given only within the window in which the clean core stays neutral, as judged by the clean array's bands and by opening a bond to trap two carriers. Here it's narrowed by a deeper trap, which separate runs found by relaxing a guest's charged form without the guest.", "r²SCAN": {"in_the_perfect_crystal": "none found", "window": [0.07, 0.2], "at_the_core": {"−1/−3": 0.11}, "binding_eV_with_the_Fermi_level_at_the_window's_ends": [0.12, 0.57]}}, "by_place": {"about": "r²SCAN's binding at each unlike place that it relaxed, with the charge +1 there and in the perfect crystal. It leaves out 2 where the defect didn't hold that charge or the other dislocation changed, which may be lower.", "columns": ["x from the core's middle (Å)", "y", "the clean site's volume (% over the crystal's)", "nearest atoms", "binding (eV)"], "rows": [[11.6, 10.9, 0.1, "4 Sb at 2.81–2.82 Å", 0.0, "between the dislocations"], [2.8, 3.6, 6.3, "4 Sb at 2.83–2.93 Å", -0.06], [-1.1, 3.7, 4.7, "4 Sb at 2.81–2.90 Å", -0.06], [-1.0, 3.7, 5.5, "4 Sb at 2.85–2.88 Å", -0.08], [4.6, 0.2, 5.1, "4 Sb at 2.78–2.89 Å", -0.15], [-2.2, -7.1, -3.6, "4 Sb at 2.77–2.79 Å"], [1.1, 0.3, 2.3, "4 Sb at 2.80–2.86 Å", -0.23]]}, "structures_in_r²SCAN": {"about": "Of the main states. Atoms are given in Å from the guest, with z along the line, and at the core y normal to {111}. The crystal's nearest neighbours are 2.66 Å apart. A Löwdin charge depends on its basis, and suits only a comparison of the two places.", "clean_core": {"period_ang": 8.67, "in_8.67_ang_of_line": {"rings_of_3_4_5_or_7_atoms": {"5": 4, "7": 8}, "atoms_without_their_four_usual_neighbours": {"Sb bonded to 3 Ga and 1 Sb": 4}}, "shortest_and_longest_bonds_ang": {"Ga–Sb": [2.6, 2.78], "Sb–Sb": [2.91, 2.91]}, "least_and_greatest_bond_angle_deg": [95, 134]}, "at_the_core": {"ang_from_the_core's_middle": 4.9, "side": "level with its middle", "clean_site's_Voronoi_volume_percent_over_the_crystal's": 5.1, "clean_site's_neighbours": {"Sb": 4}, "electron's_potential_energy_at_the_clean_site_over_the_far_atoms'_eV": -0.31, "nearest_atoms": "4 Sb at 2.80–2.87 Å", "ang_off_its_site": 0.37, "host_atoms_that_moved_over_0.3_bonds": 4, "Lowdin_charge_e": 0.1, "moment_added_to_the_cell_muB": 0.0, "charge_correction_eV": 0.04, "atoms": ["Sn 0.00 0.00 0.00", "Sb -1.23 -0.90 2.35", "Sb 2.65 -0.91 0.46", "Sb -1.55 -0.95 -2.19", "Sb -0.65 2.78 0.30", "Ga 3.67 0.07 -1.75", "Ga 1.89 3.62 0.33", "Ga -0.95 -3.53 -1.93", "Ga -0.05 -0.03 -4.17", "Ga -2.08 3.40 -1.90", "Ga -0.96 -3.58 2.42", "Sb 0.28 -4.42 0.25", "Ga -0.05 0.08 4.48", "Ga 2.75 -3.57 0.35", "Sb 3.15 2.70 -1.84", "Ga 3.71 0.10 2.64", "Ga -3.70 0.08 2.68", "Sb 2.47 -0.89 -3.88"]}, "in_the_perfect_crystal": {"nearest_atoms": "4 Sb at 2.81 Å", "ang_off_its_site": 0.0, "host_atoms_that_moved_over_0.3_bonds": 0, "Lowdin_charge_e": 0.16, "moment_added_to_the_cell_muB": 0.0, "charge_correction_eV": 0.04, "atoms": ["Sn 0.00 0.00 0.00", "Sb 1.33 -0.94 -2.30", "Sb 1.33 -0.94 2.30", "Sb 0.00 2.81 0.00", "Sb -2.65 -0.94 0.00", "Ga -0.02 0.02 -4.39", "Ga -0.02 0.02 4.39", "Ga -3.79 0.02 -2.21", "Ga 2.56 3.57 0.00", "Ga -1.28 3.57 -2.21", "Ga -2.51 -3.60 0.00", "Ga 1.26 -3.60 -2.17", "Ga -1.28 3.57 2.22", "Ga -3.79 0.02 2.22", "Ga 3.82 0.02 -2.18", "Ga 3.82 0.01 2.18", "Ga 1.26 -3.60 2.18"]}}, "notes_on_the_results": {"doubts": ["Atoms over two bonds from the defect moved by up to 1.6 Å, so the core has shifted or been rebuilt, and the value holds for one defect in each 17 Å of line.", "In r²SCAN the clean cell would itself take up charge at that Fermi level, so the neutral line isn't the true reference there.", "Our DFT code warned of gap_may_close in HSE06 and the dielectric-dependent r²SCAN hybrid.", "At the charge −2 or −3 the core has rebonded along the cell's whole length, and holds the added electrons in a band of its own, so the values that rest on that state are those of a row of such defects."]}, "run_times": ["r²SCAN relaxation of the host alone in the dipole's cell, with a search for lower electronic states, in our DFT code (576 atoms): 64 s on one H100.", "a search of a defect's sites and shapes, with the learned potential PET-MAD, 2 runs (576 atoms): 155 to 308 s each on 16 vCPUs (AMD EPYC 9755).", "r²SCAN relaxation of the defect in the dipole's cell, with a search for lower electronic states, in our DFT code, 54 runs (576 atoms): 60 to 204 s each on one H100.", "relaxations with a learned potential, and not DFT, 8 runs (576 atoms): 4 to 19 s each on one shared H100.", "r²SCAN relaxation of the host after the guest has left, in the dipole's cell, with a search for lower electronic states, in our DFT code, 6 runs (576 atoms): 70 to 130 s each on one H100.", "HSE06 single point of the defect in the dipole's cell, with a search for lower electronic states, in our DFT code, 3 runs (576 atoms): 130 to 147 s each on one H100.", "HSE06 single point of the host alone in the dipole's cell, with a search for lower electronic states, in our DFT code (576 atoms): 132 s on one H100.", "r²SCAN relaxation of carriers that the clean core traps, in the dipole's cell, with a search for lower electronic states, in our DFT code, 2 runs (576 atoms): 67 to 74 s each on one H100.", "HSE06 single point of carriers that the clean core traps, in the dipole's cell, with a search for lower electronic states, in our DFT code (576 atoms): 142 s on one H100.", "dielectric-dependent r²SCAN hybrid single point of the defect in the dipole's cell, with a search for lower electronic states, in our DFT code (576 atoms): 171 s on one H100.", "dielectric-dependent r²SCAN hybrid single point of the host alone in the dipole's cell, with a search for lower electronic states, in our DFT code (576 atoms): 180 s on one H100.", "r²SCAN relaxation of the host alone in the perfect supercell, with a search for lower electronic states, in our DFT code (576 atoms): 57 s on one H100.", "r²SCAN relaxation of the defect in the perfect supercell, with a search for lower electronic states, in our DFT code, 6 runs (576 atoms): 60 to 162 s each on one H100.", "HSE06 single point of the defect in the perfect supercell, with a search for lower electronic states, in our DFT code (576 atoms): 142 s on one H100.", "HSE06 single point of the host alone in the perfect supercell, with a search for lower electronic states, in our DFT code (576 atoms): 136 s on one H100.", "dielectric-dependent r²SCAN hybrid single point of the defect in the perfect supercell, with a search for lower electronic states, in our DFT code (576 atoms): 169 s on one H100.", "dielectric-dependent r²SCAN hybrid single point of the host alone in the perfect supercell, with a search for lower electronic states, in our DFT code (576 atoms): 161 s on one H100."]}